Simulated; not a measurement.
{"formula": "C18N2S2Br2F10", "space_group": "P2_1/c", "property": "Bader charges", "method": {"name": "r²SCAN+rVV10, with Bader's analysis of the density", "program": "our DFT code", "known_error": "In our tests on over 100 crystals, our DFT code's and VASP's mean charges of an element differed by 0.01 e in the median, and by about 0.3 e at most, in perchlorates, where our DFT code's match a calculation with all the electrons."}, "notes": ["Sites are numbered by element in the order of the structure's list, and are given only where an element's atoms differ by 0.05 e or more.", "A Bader charge is not an oxidation state: in a salt it's usually smaller, and in an alloy it also counts how the atoms share the space.", "Our own script averages the atoms' charges, and gives any maximum of the density on a bond between two like atoms of a non-metal or metalloid to those atoms.", "The remaining notes are on the crystal's structure and ground state.", "In a crystal of molecules, the gap in r²SCAN+rVV10 was typically 35 to 45% narrower than by G₀W₀ in our tests."], "structure": {"cell": {"a": 9.9, "b": 15.275, "c": 6.231, "beta": 100.77}, "sites": [["C", "4e", 0.0325, 0.0263, 0.0906], ["C", "4e", 0.0877, 0.1167, 0.4105], ["C", "4e", 0.1991, 0.089, 0.3245], ["C", "4e", 0.3442, 0.1073, 0.415], ["C", "4e", 0.3751, 0.6318, 0.9133], ["C", "4e", 0.4016, 0.0829, 0.628], ["C", "4e", 0.432, 0.1452, 0.2905], ["C", "4e", 0.4293, 0.6572, 0.1259], ["C", "4e", 0.4604, 0.5954, 0.7841], ["N", "4e", 0.1653, 0.0384, 0.1428], ["S", "4e", 0.0636, 0.5782, 0.2403], ["Br", "4e", 0.0893, 0.189, 0.6514], ["F", "4e", 0.2425, 0.6439, 0.8343], ["F", "4e", 0.3244, 0.0429, 0.7516], ["F", "4e", 0.3473, 0.6949, 0.2455], ["F", "4e", 0.3831, 0.1731, 0.0881], ["F", "4e", 0.4103, 0.5711, 0.5805]], "relaxed_in": "r²SCAN+rVV10", "starting_structure": "a measured one from the Crystallography Open Database"}, "values": {"mean_charges_e": {"C": 0.46, "N": -1.21, "S": 0.4, "Br": 0.04, "F": -0.67}, "charges_of_unlike_sites_e": {"C1": 0.53, "C2": -0.28, "C3": 0.59, "C4": 0.09, "C5": 0.66, "C6": 0.61, "C7": 0.62, "C8": 0.64, "C9": 0.66}, "mean_basin_volumes_Å3": {"C": 8.5, "N": 15.1, "S": 25.1, "Br": 34.5, "F": 15.0}}, "ground_state": {"method": "r²SCAN+rVV10", "program": "our DFT code", "energy_above_hull_meV_per_atom": 312, "magnetic_order": "none"}, "notes_on_the_results": {"notes": ["The basins leave out 2% of the cell, where the density is under 0.001 electrons per bohr³."]}, "run_times": {"this_property": ["Our DFT code, r²SCAN+rVV10 single point with Bader charges (68 atoms, 48 k-points): 95 s on 16 vCPUs (Intel Xeon)."]}}